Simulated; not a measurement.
{"formula": "BaSr(SO4)2", "space_group": "P-3m1", "property": "electronic permittivity and Born charges", "method": {"name": "HSE06 perturbation theory, with the ions held, on the structure from r²SCAN", "program": "dft", "known_error": "In our tests of HSE06 on 19 crystals without moments, the electronic permittivity was typically 2% from the measured one, and at worst 35% too low."}, "notes": ["The indices and the reflectance, at normal incidence, hold well below the gap and above the vibrations, and the polarisability is by Clausius and Mossotti's relation. A single permittivity is a mean over directions, and the single index and the reflectance follow from the mean electronic permittivity. The principal indices are listed lowest first, and the birefringence is their spread.", "Tensors have x along a and y in the plane of a and b, and a Born tensor is that of the atom at its site's listed position, with a row for each direction of the field. An element's sites are numbered in the structure's order.", "The structure's stability wasn't tested in HSE06.", "The remaining notes are on the crystal's structure and ground state.", "The gap in r²SCAN is typically 20 to 30% too narrow, by our tests."], "values": {"electronic_permittivity": 2.3, "refractive_index": 1.52, "principal_refractive_indices": [1.511, 1.521, 1.521], "birefringence": 0.009, "reflectance_below_the_gap": 0.042, "electronic_polarisability_Å3_per_formula_unit": 14.7, "electronic_permittivity_tensor": [[2.31, 0, 0], [0, 2.31, 0], [0, 0, 2.28]], "born_charges_e": [{"site": "Ba", "mean": 2.59, "tensor": [[2.67, 0, 0], [0, 2.67, 0], [0, 0, 2.43]]}, {"site": "Sr", "mean": 2.71, "tensor": [[2.42, 0, 0], [0, 2.42, 0], [0, 0, 3.28]]}, {"site": "S", "mean": 3.54, "tensor": [[3.82, 0, 0], [0, 3.82, 0], [0, 0, 2.98]]}, {"site": "O1", "mean": -1.39, "tensor": [[-1.19, 0, 0], [0, -1.19, 0], [0, 0, -1.79]]}, {"site": "O2", "mean": -1.6, "tensor": [[-2.14, 0.72, 0.46], [0.72, -1.31, -0.26], [0.36, -0.21, -1.35]]}]}, "structure": {"cell": {"a": 5.41, "c": 8.032}, "sites": [["Ba", "1a", 0, 0, 0], ["Sr", "1b", 0, 0, 0.5], ["S", "2d", "1/3", "2/3", 0.2185], ["O", "2d", "1/3", "2/3", 0.035], ["O", "6i", 0.1845, 0.8155, 0.2806]], "relaxed_in": "r²SCAN", "starting_structure": "a calculated one from the Alexandria database"}, "ground_state": {"method": "r²SCAN", "program": "dft", "energy_above_hull_meV_per_atom": 62, "magnetic_order": "none"}, "run_times": {"this_property": ["HSE06 single point (12 atoms, 18 k-points): 14 s on 16 vCPUs (Intel Xeon).", "HSE06 DFPT permittivity and Born charges with their ground state (12 atoms, 18 k-points, further k-points of its own for the field's response): 22 s on 16 vCPUs (AMD EPYC).", "Together these used 9.6 vCPU-minutes."]}}